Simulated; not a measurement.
{"formula": "Mg6PdO8", "space_group": "Fm-3m", "property": "barrier to an ion's migration", "of": {"ion": "Mg", "charge": 2, "mechanism": "vacancy", "path": "the easiest"}, "method": {"name": "HSE06 in a supercell, on paths from nudged elastic bands in the learned potential PET-MAD", "program": "The DFT code, with UPET 0.3.1 and ASE 3.30 for the paths", "known_error": "In our tests on 21 barriers of charged defects in insulators, nearly all of them vacancies, HSE06 missed the measured one by 0.16 eV on average and was too low in 17, where r²SCAN missed by 0.13 eV."}, "notes": ["The barrier is the least energy, above the lowest form of one isolated vacancy, at which the hops that were found join into an endless path. The energy to make the vacancy, its binding to other defects, and zero-point motion are left out.", "The supercell has 60 atoms and repeats every 8.4 Å, with the crystal's lattice held. The vacancy is made by removing Mg²⁺, against a uniform background charge, so no polaron goes with it. The lattice is r²SCAN's, and HSE06's own could give another barrier. The potential has no notion of charge, so its own energies may be those of another charge.", "The potential's own figures and the size corrections come from structures that the learned potential PET-MAD relaxed and DFT didn't. The potential was trained on r²SCAN, and has no notion of charge.", "Each energy has its own size correction, for the strain between the defect and its periodic copies, which the potential finds in a cell of 240 atoms. By a sum over point charges, the charge's interaction with its copies makes the barrier too high by about 0.6 eV divided by the static permittivity, which wasn't calculated.", "HSE06 samples the supercell's whole zone with one special k-point.", "The search follows a limited number of forms and hops, and can miss a lower path.", "Fixed settings of the search for hops, unless a run says otherwise: BFGS relaxes the defect's forms to 0.015 eV/Å or for 150 steps, whichever comes first. Each hop is first relaxed halfway along, in up to 5 of the roomiest ways past the atoms in between. Only hops that may bear on a barrier, and a few more, get a band, by one of those ways. Another way gets one only if its middle lies below that band's top, so a lower way can be missed. A band starts with 5 to 9 images between its ends, and has springs of 1 eV/Å² and the improved tangent. FIRE moves it to 0.3 eV/Å or for 25 steps, and then, with its top image climbing and looser limits for the others, to 0.04 eV/Å or for 80 steps. A band that passes a resting place is split there. A top image that hasn't settled is then moved on its own, by BFGS. A hop is given up if its ends relax to other places, if over 0.12 eV/Å is left on its top image, or if an atom jumps over 2.2 Å between images. In a larger cell BFGS relaxes each form and saddle to 0.01 eV/Å or for 110 steps, with a saddle kept from moving along its unstable mode, or along its band if none is found. It counts as lost there if its fastest atom's distance to one of its 4 nearest neighbours changes by over 0.3 Å. Any band still running 120 minutes into the search is stopped, and so is any relaxation at 180 minutes.", "Fixed settings of the denser bands in PET-MAD: up to 12 hops that still have no saddle, and may decide the easiest path or the barrier that was asked for, get such bands from two starts, and keep the lower. Those have 7 to 35 images between their ends, whatever number the run has set, and springs of 5 eV/Å². FIRE moves them whole for up to 250 steps, and only then do their top images climb, by BFGS. They are given up 220 minutes into the search, and in this potential the search's other two limits on time are 180 minutes longer than usual.", "Fixed settings of DFT's correction of a hop: it takes up to 10 quasi-Newton steps, which start from the potential's force constants and move no atom over 0.2 Å. They end once the next is predicted to change the energy by under 0.02 eV, or 0.06 after the last that is allowed, and that change is added. A saddle whose first forces reach 0.15 eV/Å (rms) is also tested by a step off it, if any step is left. HSE06 takes its own such steps after the semilocal functional's, from that one's geometry and force constants wherever it has settled the cell.", "The remaining notes are on the crystal's structure and ground state.", "In our tests on compounds of Rh, Ir, Pd, Pt or Au with oxygen or a halogen, the gap in r²SCAN was typically 30 to 50% narrower than HSE06's, which may itself be too wide."], "values": {"barrier_eV": 0.87, "path_crosses_the_crystal": "in all three directions", "hops_calculated_in_DFT": [{"between": "two Mg sites", "length_Å": 2.98, "direction": "along ⟨110⟩", "saddle_above_the_lowest_form_eV": 0.87}], "neighbours_of_the_moving_ion": {"at_the_limiting_saddle": "3 O at 1.83 to 1.97 Å, 1 more O at 2.46 Å and 1 Mg at 2.52 Å", "nearest_other_atom_there": "O at 2.91 Å", "nearest_O_there_had_they_not_moved": "1.56 to 1.94 Å", "nearest_O_when_it_is_on_its_lattice_site": "6 at 2.11 Å"}, "size_correction_in_the_barrier_eV": -0.12, "by_the_learned_potential_alone": {"barrier_eV": 0.96, "energies_along_the_limiting_hop_without_size_correction_eV": [0.0, 0.14, 0.69, 1.07, 1.01, 1.07, 0.73, 0.15, 0.0], "limiting_hop_bows_by_Å": 0.7}}, "structure": {"cell": {"a": 8.429}, "sites": [["Mg", "24d", 0, 0.25, 0.25], ["Pd", "4a", 0, 0, 0], ["O", "8c", 0.25, 0.25, 0.25], ["O", "24e", 0.2377, 0, 0]], "relaxed_in": "r²SCAN", "starting_structure": "a guess, made by putting other elements into another crystal's structure, and relaxing or resizing it with learned potentials"}, "ground_state": {"method": "r²SCAN", "program": "dft", "energy_above_hull_meV_per_atom": 0, "magnetic_order": "none"}, "notes_on_the_results": {"notes": ["In the potential, and before any correction for the cell's size, the limiting hop has a resting place on the way, 0.07 eV below the saddle.", "For comparison, r²SCAN by the DFT code puts the limiting saddle 0.91 eV above the same form of the vacancy, with the same correction for the cell's size, where HSE06 has 0.87.", "On the vacancy as r²SCAN had relaxed it, HSE06 found forces of 0.25 eV/Å (rms), and took 1 step, which moved atoms by up to 0.03 Å. On the saddle as r²SCAN had relaxed it, HSE06 found forces of 0.24 eV/Å (rms), and took 1 step, which moved atoms by up to 0.03 Å.", "Of 3 candidate hops, the potential has a finished band for 1. Those with no finished band include one of 4.21 Å along ⟨100⟩, whose roughly relaxed middle lies at 2.01 eV.", "In the supercell the potential has 1.07 eV for the saddle that limits its own easiest path, and on the same structures, with no atom moved, a second potential, PET-OMat, has 1.06 eV."]}, "run_times": {"this_property": ["HSE06 single point, 6 runs: from 9 s (15 atoms, 4×4×4 k-mesh) to 51 s (59 atoms, 1 k-point, charged cell) on 16 vCPUs, summing to 2.4 min.", "r²SCAN single point, 6 runs: from 5 s (15 atoms, 4×4×4 k-mesh) to 16 s (59 atoms, 1 k-point, charged cell) on 4 vCPUs (AMD EPYC), summing to 69 s.", "The learned potential PET-MAD, relaxations and nudged elastic bands for a vacancy's hops, then single points of the smaller cell in PET-OMat (59 atoms, at least 1 path, minima and saddles relaxed again with 239 atoms): 2.4 min on 16 vCPUs (AMD EPYC).", "The learned potential PET-MAD, finite-difference Hessian to precondition DFT's steps, 2 runs (59 atoms): 35 to 38 s each on 4 vCPUs (Intel Xeon).", "Together these used 85 vCPU-minutes."]}}